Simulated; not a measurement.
{"step": "Rh(Me-amd)(CO)2* → Rh(CO)2* + Me-amd*", "abbreviations": {"Me-amd": "N,N'-dimethylacetamidinate, C4H9N2"}, "face": "MnP-type RhSi(011)", "about": "Part of a network of reactions for the thermal atomic layer deposition of RhSi on itself. The slab was cut from the crystal at rev-vdW-DF2's lattice (a = 5.570, b = 3.107, c = 6.393 Å), and is 7.0 Å thick, with its lowest 50% of atoms held and Si outermost. In rev-vdW-DF2 it had the lowest surface energy of 38 endings of 9 low-index faces that aren't polar, each in its smallest cell, at chemical potentials midway between those of the film's equilibria with its two neighbouring solids. In rev-vdW-DF2's tests of this slab with Cl, CO and an adatom, a finer k-mesh than the energies' moved an energy of adsorption by up to 0.02 eV (1.2%), and more held layers by 0.05 eV (3.8%), where the percentages are of those energies' mean size. The film is taken to be this form of the crystal, though it may grow in another, or be amorphous.", "method": "Plane-wave PAW DFT in our DFT code. rev-vdW-DF2 made the structures and vibrations, from starts that learned potentials proposed, and r²SCAN+rVV10, optB88-vdW and RPBE are single points on those structures. optB88-vdW is close kin to rev-vdW-DF2, so their agreement shows little, and RPBE has no dispersion, so it binds large fragments too weakly. A star marks what is adsorbed. Each fragment is alone in its cell on a clean face, where a film that grows is crowded and rough. Energies are electronic, with no zero-point energy unless they say so. The slab is Rh48Si48, with its lowest 48 atoms held, in a cell of 1.58 nm² by 25 Å, with a dipole correction. Its k-mesh is 2×2 shifted for structures and 2×2 shifted for energies, which are extrapolated from a Gaussian smearing of 0.2 eV. Each energy had a search for lower electronic states. rev-vdW-DF2's also tested for a magnet, and the other methods have spin only where it found one. Wavenumbers are with the slab held still, so by the reduced mass the stretch of a bond to one of its atoms is too low, by up to about half where that atom is much the lighter. Reactants and products are each at their lowest found, and apart, from runs that aren't among those timed here. For a metal complex that any cycle doses, a whole silane, H2, O2, O3 and N2O, that is only among the forms in which it lands from the gas. Free molecules and solids were relaxed in rev-vdW-DF2 too, in cells and meshes of their own, and each method has one cutoff for them and the slab. Atoms count as bonded within 1.22 times the sum of their covalent radii plus 0.1 Å, and hollows of different stacking aren't told apart.", "search": "The learned potential PET-MAD began 32 scans, and refined the lowest, which it also tried at 24 other places. Another learned potential climbed from 32 copies of the lowest tops. DFT tried 1 of the lowest paths, and a lower one may exist. Moves between sites and conformers are taken to be faster than the step. One calculator jumped between all these structures, which is the likely cause of any warning on its trajectory's energy.", "known_errors": ["Against 15 barriers of small molecules on Ru, Rh, Ir and NiAl, derived from measurements (three are those of functionals that match molecular beams, one of them RPBE), the mean absolute error was 0.41 eV (46% of the mean size) in rev-vdW-DF2, 0.50 (55%) in r²SCAN+rVV10, 0.35 (39%) in optB88-vdW and 0.16 (18%) in RPBE. On average rev-vdW-DF2 put the 7 from the gas 0.56 eV (77%) too low, the 5 splittings on the surface 0.29 eV (31%) too low and the 3 recombinations 0.28 eV (22%) too high. In rev-vdW-DF2, 29 differences between them of over 0.2 eV (0.87 on average) were 58% off, and 86% had the right sign. So rev-vdW-DF2 missed our pass mark (0.2 eV and 25%, with differences under 50% off and 85% right in sign). RPBE met it. Trends between faces are barely tested. No measured case had a halogen, a precursor or a large ligand, or was on Mo or a silicide.", "In all 26 whole reactions that were checked against tabulated enthalpies (of metal halides, carbonyls and RuO₄), all four methods put the way from the gaseous precursor to the film too far uphill, by a mean 1.6 to 1.9 eV a molecule (47% to 57% of the mean size). Their spread doesn't show this error, and how it's shared among the steps is unknown.", "A random 162 steps were searched again on PET-MAD alone, about three times as hard and from another seed. In rev-vdW-DF2 its top was over 0.1 eV lower (about 14% of a typical barrier) in 24, and that much higher in 11. Only 10 of the lower ones were converged saddles that lead to the products, and those were at most 0.5 eV lower.", "As a test of the program alone, VASP made r²SCAN+rVV10 single points on the same structures for 1099 steps of smaller fragments without spin. Its barriers differed from our DFT code's by a mean 0.004 eV (0.6% of their mean size), and by at most 0.03."], "outcome": "On the lowest proposed path DFT found no saddle, and its start relaxed straight to the products. The top is no stationary point: DFT relaxed it with its reacting coordinates held where PET-MAD's path was highest, and with springs on any other bond within the adsorbate that was about to part.", "top_above_the_reactants_eV": {"rev-vdW-DF2": -0.02, "r²SCAN+rVV10": -0.03, "optB88-vdW": -0.02, "RPBE": 0.1, "range": "0.13 eV, of values near zero (0.01 eV without RPBE)"}, "top_above_the_free_molecule_eV": {"rev-vdW-DF2": -3.64, "r²SCAN+rVV10": -4.04, "optB88-vdW": -3.63, "RPBE": -1.53, "range": "2.51 eV, 78% of their mean size (0.41 eV without RPBE)", "signs": "agree"}, "reaction_energy_eV": {"rev-vdW-DF2": -0.69, "r²SCAN+rVV10": -0.72, "optB88-vdW": -0.73, "RPBE": -0.99, "range": "0.30 eV, 38% of their mean size (0.04 eV without RPBE)", "signs": "agree"}, "rates": {"about": "By transition-state theory, at kT/h over the highest in free energy of the top and the two sides, with no tunnelling, diffusion or count of equivalent paths. Where two fragments meet, a constant is per site, and is to be multiplied by both coverages. The adsorbate's atoms vibrate harmonically on a rigid slab, with imaginary modes and those under 50 cm⁻¹ raised to that, which understates the entropy of what is loosely bound.", "°C": [200, 300, 400], "forward": {"rev-vdW-DF2_zero_point_change_to_the_top_eV": 0.0, "rev-vdW-DF2_prefactor_over_the_top_at_300_°C_per_s": "2.4e+12", "log10_rate_constant_per_s": {"rev-vdW-DF2": [12.6, 12.6, 12.6], "r²SCAN+rVV10": [12.7, 12.7, 12.6], "optB88-vdW": [12.5, 12.5, 12.5], "RPBE": [11.3, 11.5, 11.7], "range": [1.4, 1.2, 0.9], "range_without_RPBE": [0.2, 0.2, 0.1]}}, "backward": {"rev-vdW-DF2_zero_point_change_to_the_top_eV": -0.01, "rev-vdW-DF2_prefactor_over_the_top_at_300_°C_per_s": "7.0e+11", "log10_rate_constant_per_s": {"rev-vdW-DF2": [4.9, 6.1, 7.0], "r²SCAN+rVV10": [4.7, 5.9, 6.8], "optB88-vdW": [4.4, 5.7, 6.6], "RPBE": [0.4, 2.4, 3.8], "range": [4.5, 3.7, 3.2], "range_without_RPBE": [0.5, 0.4, 0.4]}}, "from_the_gas": {"about": "Of an ideal gas that is trapped at every collision, and then either leaves or takes this step, on 15 sites a nm².", "collisions_per_site_and_s_at_10_Pa": [5200.0, 4700.0, 4300.0], "log10_chance_per_collision": {"rev-vdW-DF2": [0.0, 0.0, 0.0], "r²SCAN+rVV10": [0.0, 0.0, 0.0], "optB88-vdW": [0.0, 0.0, 0.0], "RPBE": [0.0, 0.0, 0.0], "range": [0.0, 0.0, 0.0], "range_without_RPBE": [0.0, 0.0, 0.0]}}}, "in_rev-vdW-DF2": {"apart": {"Rh(Me-amd)(CO)2*": "Rh to 4 Rh and 2 Si; N to 1 Si; C to 1 Rh", "Rh(CO)2*": "Rh to 4 Rh and 2 Si", "Me-amd*": "N to 1 Si (×2)"}, "along_the_path": {"top": {"eV_against_the_top_on_the_structures_mesh": 0.0, "parting_Rh1–N12_Å": 2.96, "bonded": "Rh to 4 Rh and 2 Si; N to 1 Si; N to 1 Rh; C to 1 Rh"}, "after": {"eV_against_the_top_on_the_structures_mesh": -0.87, "parting_Rh1–N12_Å": 4.11, "bonded": "Rh to 4 Rh and 2 Si; N to 1 Si (×2); C to 1 Rh"}}, "at_the_top": {"bonds_to_the_slab_Å": {"Rh1–Si(s)": [2.29, 2.57], "Rh1–Rh(s)": [2.76, 2.87, 2.94, 2.97], "N6–Si(s)": [1.82], "N12–Rh(s)": [2.21], "C19–Rh(s)": [2.11]}, "own_bonds_Å": {"C2–N6": 1.47, "N6–C7": 1.35, "C7–C8": 1.5, "C7–N12": 1.34, "N12–C13": 1.48, "Rh1–C17": 1.87, "C17–O18": 1.16, "Rh1–C19": 2.0, "C19–O20": 1.18}, "bader_charge_e": -1.2, "bader_charges_e": {"Rh1": -0.09, "C2": 0.32, "N6": -1.41, "C7": 0.99, "C8": 0.02, "N12": -1.08, "C13": 0.3, "C17": 0.91, "O18": -1.13, "C19": 0.81, "O20": -1.12}, "work_function_eV": {"clean": 4.84, "with_it": 4.35}, "d_band_centre_of_the_bonded_atoms_when_clean_eV": -2.06, "largest_move_of_a_slab_atom_Å": 0.31, "wavenumbers_cm-1": "19i 48 57 58 70 77 95 108 116 133 168 196 202 227 236 259 266 299 352 360 392 404 423 445 473 511 520 566 621 823 957 1003 1015 1070 1092 1109 1132 1158 1347 1361 1373 1408 1416 1426 1431 1441 1452 1459 1480 1790 1952 2923 2933 2952 2999 3002 3004 3012 3029 3087", "structure_Å": "Rh1 0.00 0.00 1.12; C2 -3.84 2.72 2.81; H3 -3.12 2.91 3.62; H4 -4.84 2.54 3.22; H5 -3.88 3.61 2.17; N6 -3.39 1.60 1.97; C7 -3.24 0.35 2.46; C8 -3.50 0.09 3.92; H9 -2.55 -0.15 4.43; H10 -4.16 -0.78 4.04; H11 -3.95 0.94 4.42; N12 -2.84 -0.66 1.67; C13 -2.59 -1.96 2.31; H14 -1.86 -1.87 3.12; H15 -3.52 -2.40 2.72; H16 -2.19 -2.65 1.57; C17 0.36 -0.65 2.84; O18 0.67 -1.02 3.89; C19 0.04 1.96 1.51; O20 0.31 2.73 2.37; Si(s) -0.19 -0.01 -1.44; Rh(s) -2.46 -0.29 -0.48; Rh(s) 1.93 1.15 -0.83; Rh(s) -0.76 2.15 -0.43; Rh(s) -0.42 -2.29 -0.56; Si(s) 1.71 -1.15 0.14; Si(s) -3.11 1.92 0.20"}}, "notes": ["In r²SCAN+rVV10 the top lies below the reactants or the products, so the barrier is only the rise to the higher of those."], "notes_on_the_results": {"doubts": ["The minimum just after the top lies 0.20 eV below the products apart, so the way back from there is that much higher."]}, "run_times": ["a search for a fragment's poses with the learned potential PET-MAD (116 atoms): 2,125 s on 16 vCPUs (Intel Xeon).", "a search for a step's saddles with the learned potential PET-MAD (116 atoms): 1,707 s on 16 vCPUs (Intel Xeon).", "rev-vdW-DF2 search for a saddle and its ends in our DFT code, with the learned potential PET-MAD choosing the steps, 2 runs (116 atoms): 395 to 677 s each on 16 vCPUs (AMD EPYC).", "rev-vdW-DF2 relaxation of a slab in our DFT code (96 atoms): 34 s on 16 vCPUs (AMD EPYC).", "rev-vdW-DF2 single point on a slab in our DFT code, with a search for lower electronic states, 3 runs (96 to 116 atoms): 30 to 296 s each on 16 vCPUs (AMD EPYC).", "r²SCAN+rVV10 single point on a slab in our DFT code, with a search for lower electronic states, 2 runs (96 to 116 atoms): 138 to 280 s each on 16 vCPUs (AMD EPYC, Intel Xeon).", "optB88-vdW single point on a slab in our DFT code, with a search for lower electronic states, 2 runs (96 to 116 atoms): 26 to 51 s each on 16 vCPUs (AMD EPYC).", "RPBE single point on a slab in our DFT code, with a search for lower electronic states, 2 runs (96 to 116 atoms): 19 to 59 s each on 16 vCPUs (AMD EPYC, Intel Xeon).", "searches for saddles and their ends with a learned potential, and not DFT (116 atoms): 55 s on one shared H100.", "rev-vdW-DF2 force constants of an adsorbate by finite differences in our DFT code, 4 runs (116 atoms): 662 to 3,616 s each on 16 vCPUs (AMD EPYC, Intel Xeon)."]}